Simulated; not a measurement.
{"formula": "KLiInI3", "space_group": "P2_1/m", "property": "relaxed structure and formation energy", "method": {"name": "r²SCAN+rVV10", "program": "our DFT code"}, "notes": ["The values with spin–orbit coupling rest on a further run, with no atom moved. All the others leave it out. In our tests on six compounds, our DFT code and VASP differed by 0.01 eV per atom on average in the coupling's effect on the formation energy.", "The hull is built from a list of measured and predicted phases of these elements, in the same method. Most of those were relaxed by a learned potential and then loosely by DFT, which in a few left the potential's cell as it was.", "A label such as I1 counts that element's sites, in the structure's order.", "The formation energy is relative to bcc K, bcc Li, fcc In and solid I₂.", "Our list of phases has no other structure of this formula, so none was compared.", "The gap of a halide in r²SCAN+rVV10 is typically 25 to 35% too narrow, by our tests."], "structure": {"cell": {"a": 10.289, "b": 4.597, "c": 10.47, "beta": 94.49}, "sites": [["K", "2e", 0.1443, 0.25, 0.1919], ["Li", "2e", 0.0929, 0.25, 0.5921], ["In", "2e", 0.6262, 0.25, 0.1802], ["I", "2e", 0.118, 0.25, 0.8512], ["I", "2e", 0.6169, 0.25, 0.876], ["I", "2e", 0.8241, 0.25, 0.5263]], "relaxed_in": "r²SCAN+rVV10", "before_relaxation": {"source": "a calculated one from the Alexandria database", "space_group": "P2_1/m", "cell": {"a": 10.497, "b": 4.726, "c": 10.735, "beta": 96.94}, "sites": [["K", "2e", 0.1556, 0.25, 0.1937], ["Li", "2e", 0.0892, 0.25, 0.5938], ["In", "2e", 0.639, 0.25, 0.1654], ["I", "2e", 0.1082, 0.25, 0.85], ["I", "2e", 0.6048, 0.25, 0.858], ["I", "2e", 0.8252, 0.25, 0.5123]]}}, "values": {"formation_energy_eV_per_atom": -1.144, "energy_above_hull_meV_per_atom": 50, "cohesive_energy_eV_per_atom": 2.74, "band_gap_eV": 3.02, "gap_is_direct": false, "least_direct_gap_eV": 3.05, "density_g_per_cm3": 3.64, "volume_Å3_per_atom": 41.15, "magnetic_order": "none", "formation_energy_with_spin_orbit_eV_per_atom": -1.128, "band_gap_with_spin_orbit_eV": 2.94, "least_direct_gap_with_spin_orbit_eV": 2.96, "dimensions_of_bonding": 3, "is_polar": false, "nearest_neighbours_Å": {"Li–I": 2.71, "In–I": 3.18, "K–I": 3.48}, "neighbours": {"K": "7 I at 3.48 to 3.73 Å", "Li": "4 I (1 at 2.71, 2 at 2.78 and 1 at 2.80 Å) [LiI₄ tetrahedron, angles 103 to 116°]", "In": "5 I (1 at 3.18, 2 at 3.41 and 2 at 3.53 Å) [1 more I at 4.02 Å]", "I1": "1 Li at 2.71 Å, 2 In at 3.53 Å and 3 K (2 at 3.55 and 1 at 3.56 Å)", "I2": "3 In (1 at 3.18 and 2 at 3.41 Å) and 2 K at 3.48 Å", "I3": "3 Li (2 at 2.78 and 1 at 2.80 Å) and 2 K at 3.73 Å"}, "shortest_distances_of_other_pairs_Å": {"Li–Li": 3.48}, "lowest_mixture_of_other_formulas": [{"formula": "K2LiI3", "space_group": "Pnma", "share_of_atoms": 0.5, "formation_energy_eV_per_atom": -1.585, "structure_is_from": "Alexandria"}, {"formula": "InI", "space_group": "Cmcm", "share_of_atoms": 0.333, "formation_energy_eV_per_atom": -0.522, "structure_is_from": "the Materials Project"}, {"formula": "LiI", "space_group": "Fm-3m", "share_of_atoms": 0.167, "formation_energy_eV_per_atom": -1.365, "structure_is_from": "the Materials Project"}], "energy_above_that_mixture_meV_per_atom": 50}, "notes_on_the_results": {"notes": ["DFT reaches this structure both by itself and after a learned potential has taken the relaxation's first steps. No distortion of lower symmetry was looked for, except any that an order of spins or orbitals brings, so the crystal may be unstable against one.", "Through its 4 I, Li shares edges with 2 Li, and corners with 2 Li (Li–I–Li 112°) and 2 In. Through its 5 I, In shares edges with 4 In, and corners with 2 Li. That count leaves out K.", "No moments survive from a start with parallel spins.", "The band gap is indirect, from a point near k = (0.5, 0.17, −0.5) to a point near k = (0.33, 0, −0.43). At their nearest, the two edges' k-points lie 0.25 Å⁻¹ apart. The least direct gap lies at a point near k = (0.33, 0, −0.43). Here k is in the reciprocal axes of the conventional cell."], "on_the_method": {"known_error": "On compounds with a large volume per atom in our tests, it missed measured formation enthalpies by 0.06 eV per atom and volumes by 1.7% on average. Its competing phases and elements may have used any of our builds. Put on one zero, their energies agreed within 0.13 meV per atom in nine of ten, but about one magnetic run in fifty ended in another state."}}, "run_times": {"relaxation_and_ground_state": ["The learned potential PET-MAD, first guess at the structure, which DFT may not use (12 atoms): 23 s on 4 vCPUs (AMD EPYC).", "Our DFT code, r²SCAN+rVV10 single point, 3 runs (12 atoms): from 20 s (12 k-points) to 41 s (24 k-points, spin-polarised) on 4 vCPUs (Intel Xeon), summing to 1.7 min.", "Our DFT code, r²SCAN+rVV10 relaxation, 2 runs (12 atoms): 15 s (24 k-points, 8 steps) and 16 s (84 k-points, 2 steps) on 16 vCPUs (Intel Xeon).", "Our DFT code, r²SCAN+rVV10 relaxation (12 atoms, 12 k-points, 6 steps): 40 s on 4 vCPUs (Intel Xeon).", "Our DFT code, r²SCAN+rVV10 single point with band energies, 2 runs (12 atoms, 24 k-points): 11 s (bands at 56 k-points) and 15 s (bands at 73 k-points) on 16 vCPUs (Intel Xeon).", "Our DFT code, r²SCAN+rVV10 single point with band energies (12 atoms, 24 k-points, bands at 15 k-points): 34 s on 4 vCPUs (Intel Xeon).", "Our DFT code, r²SCAN+rVV10+SOC single point with band energies (12 atoms, 12 k-points, bands at 15 k-points): 19 s on 16 vCPUs (Intel Xeon).", "Together these used 33 vCPU-minutes."]}}